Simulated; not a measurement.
{"formula": "ThNCl", "space_group": "P4/nmm", "property": "Seebeck coefficient against doping and temperature", "of": {"carriers": "holes"}, "method": {"name": "Boltzmann equation at a constant relaxation time, on HSE06's bands with spin–orbit coupling, as our own script fitted them to its levels and r²SCAN's", "program": "The DFT code and BoltzTraP2 26.3.1", "known_error": "In our only tests with gaps over 1 eV in r²SCAN, on three oxides and TiCoSb, whose gaps reach 2.2 eV, it fell short of all 14 measured coefficients, typically by a third."}, "notes": ["BoltzTraP2 interpolated the bands from 429 k-points that symmetry leaves distinct, and misses further points near the edges by about 1 meV.", "Each mass is that of one parabolic band with as many holes and the same conductivity or Seebeck coefficient.", "While one sign of carrier conducts, the coefficient depends on how the relaxation time changes with energy, and not on its length. The second set of values has scattering in proportion to the density of states, which in doped crystals missed measurements by more, nearly always falling short, and sometimes had the wrong sign.", "Doping only moves the Fermi level in the static crystal's bands, which is crude at 10²¹ per cm³. Phonon drag and polarons are left out, and whether the crystal can be so doped or so heated isn't calculated.", "The remaining notes are on the crystal's structure and ground state.", "The gap in r²SCAN is typically 20 to 30% too narrow, by our tests."], "caution": "Some of these results are doubtful; see the notes after them.", "structure": {"origin_choice": 2, "cell": {"a": 4.089, "c": 7.01}, "sites": [["Th", "2c", 0.25, 0.25, 0.1646], ["N", "2a", 0.75, 0.25, 0], ["Cl", "2c", 0.25, 0.25, 0.6227]], "relaxed_in": "r²SCAN", "starting_structure": "a calculated one from the Materials Project"}, "values": {"net_doping_per_cm3": [1e+18, 1e+19, 1e+20, 1e+21], "seebeck_coefficient_microvolt_per_K": {"300 K": [699, 501, 303, 113], "600 K": [762, 564, 366, 170], "900 K": [797, 599, 401, 204]}, "seebeck_coefficient_with_scattering_by_density_of_states_microvolt_per_K": {"300 K": [677, 479, 283, 100], "600 K": [740, 542, 344, 147], "900 K": [774, 576, 378, 180]}, "seebeck_coefficient_by_axis_microvolt_per_K": {"a": {"300 K": [699, 501, 303, 113], "600 K": [762, 563, 365, 169], "900 K": [796, 598, 400, 202]}, "c": {"300 K": [642, 445, 250, 123], "600 K": [862, 665, 471, 310], "900 K": [918, 720, 522, 322]}}, "conductivity_over_relaxation_time_1e18_per_ohm_m_s": {"300 K": [0.026, 0.26, 2.5, 24], "600 K": [0.023, 0.23, 2.3, 22], "900 K": [0.021, 0.21, 2.1, 20]}, "conductivity_over_relaxation_time_by_axis_1e18_per_ohm_m_s": {"a": {"300 K": [0.038, 0.38, 3.8, 37], "600 K": [0.035, 0.35, 3.5, 33], "900 K": [0.031, 0.31, 3.1, 30]}, "c": {"300 K": [0.00038, 0.0038, 0.035, 0.22], "600 K": [0.00039, 0.0039, 0.039, 0.43], "900 K": [0.00061, 0.0061, 0.062, 0.7]}}, "fermi_level_below_the_valence_band_top_eV": {"300 K": [-0.15, -0.09, -0.03, 0.06], "600 K": [-0.35, -0.23, -0.11, 0.03], "900 K": [-0.56, -0.39, -0.21, -0.01]}, "conductivity_mass_in_electron_masses": {"300 K": [1.1, 1.1, 1.1, 1.2], "600 K": [1.2, 1.2, 1.2, 1.3], "900 K": [1.3, 1.3, 1.3, 1.4]}, "seebeck_mass_in_electron_masses": {"300 K": [4.9, 4.9, 4.8, 4.2], "600 K": [4.0, 4.0, 4.0, 3.7], "900 K": [3.5, 3.5, 3.5, 3.3]}, "highest_power_factor_over_relaxation_time_1e10_W_per_m_K2_s": {"300 K": 35, "600 K": 65, "900 K": 83}, "doping_at_that_power_factor_per_cm3": {"300 K": 5e+20, "600 K": 1e+21, "900 K": 1e+21}, "seebeck_coefficient_at_that_power_factor_microvolt_per_K": {"300 K": 167, "600 K": 173, "900 K": 204}, "gap_of_these_bands_eV": 3.62}, "ground_state": {"method": "r²SCAN", "program": "dft", "energy_above_hull_meV_per_atom": 0, "magnetic_order": "none"}, "notes_on_the_results": {"notes": ["The bands are r²SCAN's, corrected by a fit to HSE06's own levels at 57 k-points. Near the edges the fit misses a point that is left out of it by about 2 meV, on average.", "The bands have a gap of 3.62 eV, against a gap of 2.82 eV in r²SCAN with spin–orbit coupling. HSE06 places f bands only roughly, so these results would be unreliable if the narrow f bands of Th lay near a band edge, which this calculation doesn't tell.", "Within 0.3 eV of their top, the valence bands have maxima at a point near k = (0.31, 0.31, 0.5) (4 valleys) and at Γ (one valley, 0.30 eV lower). Here k is in the reciprocal axes of the conventional cell. Valleys with a barrier of under 15 meV between them count as one.", "The values without an axis are for grains of all orientations side by side. It can conduct under 5% as well along c as it does at best, so the coefficient there is of little use.", "The highest power factor is sought among the dopings of 10¹⁷ to 10²¹ per cm³ that give the coefficient the carriers' own sign, and leave the Fermi level within 0.5 eV of the gap. At 900 K it is still rising at one of those limits."]}, "run_times": {"this_property": ["r²SCAN+SOC single point with band energies, 4 runs (6 atoms, 72 k-points): from 8 s (bands at 76 k-points) to 15 s (bands at 192 k-points) on 16 vCPUs (AMD EPYC), summing to 46 s.", "r²SCAN+SOC single point with band energies (6 atoms, 72 k-points, bands at 12 k-points): 11 s on 4 vCPUs (AMD EPYC).", "Gaussian-process model of a hybrid's correction to the bands, 3 runs: 1 s each on 4 vCPUs (Intel Xeon), summing to 3 s.", "HSE06+SOC single point with band energies, 2 runs (6 atoms, 75 k-points, light settings): 35 s (bands at 20 k-points) and 37 s (bands at 25 k-points) on 16 vCPUs (AMD EPYC).", "BoltzTraP2, band interpolation and Boltzmann transport (6 atoms, 7 bands, 429 irreducible k-points): 5 s on 4 vCPUs (Intel Xeon).", "BoltzTraP2, band interpolation and search for valleys (6 atoms, 7 bands, 429 irreducible k-points): 3 s on 4 vCPUs (Intel Xeon).", "Together these used 33 vCPU-minutes."]}}